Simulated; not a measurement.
{"formula": "CsCeS2Cl", "space_group": "P2_1/m", "property": "refractive index and optical absorption", "method": {"name": "r²SCAN+rVV10 by independent particles, moved to HSE06's gap, without excitons, local fields, phonons or spin–orbit coupling", "program": "dft", "known_error": "In our tests on 54 crystals with direct gaps over 1.2 eV, it missed the refractive index measured below the gap by 3% on average, while Abbe numbers were about a quarter too high, and absorption near the edge was often only half the measured."}, "notes": ["r²SCAN+rVV10 misplaces the f levels of Ce, so the transitions from or to them are unreliable.", "The onsets share the error of HSE06's gap. In our three tests on gaps that end in an empty f level, HSE06 without spin–orbit coupling lay 0 to 1.1 eV above the measured optical gap.", "Coordinates of k are in the reciprocal axes of the conventional cell.", "The remaining notes are on the crystal's structure and ground state.", "The gap in r²SCAN+rVV10 is typically 20 to 30% too narrow, by our tests."], "caution": "Some of these results are doubtful; see the notes after them.", "values": {"refractive_index_at_long_wavelengths": 2.14, "electronic_permittivity": 4.59, "refractive_index_at_589_nm": 2.37, "refractive_index_at_589_nm_by_polarisation": {"at 10° from c": 2.11, "at 19° from a": 2.31, "along b": 2.64}, "birefringence_at_long_wavelengths": 0.342, "birefringence_at_589_nm": 0.534, "abbe_number": null, "onset_of_direct_absorption_at_1_per_μm_eV": 2.59, "onset_above_band_gap_eV": 0.27, "onset_of_direct_absorption_at_10_per_μm_eV": 2.67, "direct_absorption_at_589_nm_per_μm": 0, "efficiency_of_an_ideal_solar_cell_0.5_μm_thick_by_direct_absorption_percent": 9.8}, "structure": {"cell": {"a": 8.644, "b": 4.109, "c": 9.373, "beta": 98.68}, "sites": [["Cs", "2e", 0.1663, 0.25, 0.2878], ["Ce", "2e", 0.672, 0.25, 0.1373], ["S", "2e", 0.1444, 0.25, 0.9027], ["S", "2e", 0.54, 0.25, 0.8477], ["Cl", "2e", 0.7798, 0.25, 0.4198]], "relaxed_in": "r²SCAN+rVV10", "starting_structure": "a calculated one from the Alexandria database"}, "ground_state": {"method": "r²SCAN+rVV10", "program": "dft", "energy_above_hull_meV_per_atom": 113, "magnetic_order": "none"}, "notes_on_the_results": {"notes": ["Every transition is moved up by 1.09 eV, which makes the least direct gap 2.48 eV, as in HSE06. The band gap in HSE06 is 2.32 eV, and without phonons nothing is absorbed between the two.", "The transition across r²SCAN+rVV10's least direct gap, at the zone-boundary point k = (0.5, 0, 0), is forbidden or nearly so: its Kane energy 2|p|²/m is under 0.01 eV. The first transition at that point whose mean Kane energy is 1 eV or more lies 2.97 eV higher.", "Some polarisation reaches 1 per μm at 2.57 eV, and at 2.65 eV all of them do, a spread of 0.08 eV. The first polarisation lies at 40° from a and the last at 33° from c, 88° apart.", "Up to 9 eV, the mean ε₂, smoothed by 0.1 eV, has peaks of 4.5 at 3.0 eV, 3.6 at 5.5 eV, 3.1 at 6.9 eV and 5.1 at 8.5 eV.", "The mean index rises by 0.4131 from 656 to 486 nm, for an Abbe number of 3.3, which doesn't count, since the crystal absorbs at or near those wavelengths.", "Sunlight (AM1.5G) offers 8.6 mA/cm² above the band gap of 2.32 eV, of which a film 500 nm thick on a mirror, with no reflection at its front, absorbs 5.3 by direct transitions. With only the radiative loss of a perfect absorber with that gap, a film's efficiency would be 9.8%.", "Spin–orbit coupling, which is left out, narrows the band gap by 0.09 eV, and may move the onsets by as much.", "The remaining notes are on the crystal's structure and ground state.", "The crystal's relaxation moved far from the starting structure."]}, "run_times": {"this_property": ["HSE06 single point with band energies (10 atoms, 48 k-points, bands at 6 k-points): 3.2 min on 16 vCPUs (Intel Xeon).", "r²SCAN+rVV10 single point with independent-particle optics (10 atoms, 60 k-points, 30-point k-mesh for the optics, 121 bands, k·p interpolation between the k-points): 91 s on 4 vCPUs (Intel Xeon).", "r²SCAN+rVV10 single point with independent-particle optics (10 atoms, 60 k-points, 1 k-point for the optics, 41 empty bands): 75 s on 4 vCPUs (Intel Xeon).", "Together these used 63 vCPU-minutes."]}}